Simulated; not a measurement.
{"formula": "SrSnTeO6", "space_group": "P312", "property": "point defect", "of": {"defect": "Sn on Te's site"}, "method": {"name": "DD-RSH-CAM supercell at one k-point, with the atoms held where r²SCAN left them after a search in PBEsol, and corrected for its size", "program": "VASP 6.6.1, with our DFT code for the band gap and the permittivities, and pydefect 0.10.1 for the correction", "known_error": "This sort of defect wasn't checked systematically, but donors' levels deeper than 0.1 eV were 0.4 eV from measured ones on average, and anion vacancies' 0.2 eV."}, "notes": ["Charges from +2 to −2 were calculated, in a supercell of 72 atoms whose images lie 10.6 Å apart. There, at one mean-value k-point, away from Γ, VASP relaxed 18 defect structures with PBEsol, and then, with r²SCAN, the best at each charge that the defect held. A relaxation stops, often at its first step in the second functional, once it is predicted to gain under 4 meV more in the first or 8 meV in the second, and that gain is counted. One that runs out of steps may have up to 50 meV left. The size correction (after Kumagai and Oba) uses a static permittivity of 7.1 to 9.5 by axis.", "VASP then ran DD-RSH-CAM on four of the defect's structures and on the perfect cell, with the atoms held. Those are the states that were stable in r²SCAN or might become so, and the hybrid hasn't tested any other charge. The valence-band top is the perfect cell's highest level, moved by r²SCAN's step from its k-point to the true top, and the gap of 6.6 eV is DD-RSH-CAM's by our DFT code. These values leave out spin–orbit coupling, which hardly changes the ground state's gap. DD-RSH-CAM's share of exact exchange falls from 100% at short range to 31% at long range, which is the inverse of the crystal's electronic permittivity, and is half way between at 0.3 Å.", "Each charge's spin was chosen at a k-point that splits degenerate levels, and in PBEsol unless another came close there, so a higher one may be the true one. Only the nearest neighbours are listed, so longer bonds may be left out.", "In our tests on nine oxides of Zn, Cd or main-group metals, DD-RSH-CAM's gap was always wider than the measured one, by 0.7 eV on average. So this gap may be too wide, and levels may lie nearer one edge or both than is given.", "The remaining notes are on the crystal's structure and ground state.", "The gap in r²SCAN is typically 20 to 30% too narrow, by our tests."], "caution": "Some of these results are doubtful; see the notes after them.", "values": {"host_band_gap_eV": 6.64, "stable_charges": null, "transition_levels": [{"charges": "0/-1", "above_valence_band_eV": null, "below_conduction_band_eV": null}, {"charges": "-1/-2", "above_valence_band_eV": 3.88, "below_conduction_band_eV": 2.76}]}, "structure": {"cell": {"a": 5.319, "c": 5.368}, "sites": [["Sr", "1a", 0, 0, 0], ["Sn", "1d", "1/3", "2/3", 0.5], ["Te", "1f", "2/3", "1/3", 0.5], ["O", "6l", 0.3847, 0.0186, 0.705]], "relaxed_in": "r²SCAN", "starting_structure": "a calculated one, made by putting other elements into a structure from the Materials Project or the Crystallography Open Database and relaxing it with the learned potential PET-OMat"}, "ground_state": {"method": "r²SCAN", "program": "our DFT code", "energy_above_hull_meV_per_atom": 0, "magnetic_order": "none"}, "notes_on_the_results": {"notes": ["The study in r²SCAN has these doubts. At a charge of 0 the second hole comes out 1.70 eV less deep than the first, but from plain r²SCAN, which tends to spread such carriers. So that charge may well lie lower, and its energy and levels aren't settled. By this method a hole also traps itself in the perfect crystal, by 0.77 eV, so no more than the rest of its depth binds it to the defect. The hybrid ran only on its structures, so a level beside a charge of 0 isn't settled here either.", "As the Fermi level rises through the gap, the defect's charge seems to go from 0 to −1, then −2. (0/−1) isn't settled, and came out 2.01 eV above the valence-band top and 4.63 eV below the conduction-band bottom. (−1/−2) lies 3.88 eV above the valence-band top and 2.76 eV below the conduction-band bottom. No positive state was found to be stable in the gap.", "Counting from the valence-band top, the study from r²SCAN's energies, in HSE06's gap of 4.6 eV, has (0/−1) unsettled at 0.96 eV; (−1/−2) at 2.66 eV. That puts (−1/−2) 1.93 eV below HSE06's conduction-band bottom. That study's energy at a charge of −1 isn't plain r²SCAN's, whose self-interaction tends to spread a carrier. The trapped hole's energy is taken from its orbital, as calculated in the same structure without that carrier. Not all of that study's levels are settled.", "At a charge of −2, it has 6 O at 2.07 Å, where Te had 6 O at 1.94 Å. At a charge of −1, with one unpaired electron and 89% of the atoms' spin on one O, it has 6 O at 2.03 to 2.19 Å, where Te had 6 O at 1.94 Å. At a charge of 0, with two unpaired electrons and 81% of the atoms' spin on two O, it has 6 O at 2.05 Å, where Te had 6 O at 1.94 Å.", "At a charge of 0, DD-RSH-CAM leaves a force of 5.5 eV/Å, net of any in the perfect cell, on an atom, so that state might gain up to some tenths of an eV by relaxing. With self-interaction taken out, the study in r²SCAN traps a hole 2.66 eV from the valence-band top, at a charge of −1. Methods can differ by half an eV or more on such a carrier, even on one structure.", "At a charge of +1, r²SCAN's own state would be stable. It is left out, since this method can't put a further hole's energy on the same footing as the trapped first one's, so the defect may well turn positive."]}, "run_times": {"this_property": ["Our DFT code, r²SCAN DFPT permittivity and Born charges with their ground state (9 atoms, 81 k-points, further k-points of its own for the field's response): 18 s on 4 vCPUs (AMD EPYC 9R45).", "Our DFT code, RPA@r²SCAN dielectric matrix at one q-point with its ground state (9 atoms, 3 k-points, 1,180 empty bands, 150 eV screening cutoff): 15 s on 16 vCPUs (Intel Xeon).", "Our DFT code, DD-RSH-CAM single point (9 atoms, 4×4×4 k-mesh): 12 s on 16 vCPUs (AMD EPYC).", "Our DFT code, DD-RSH-CAM's screened stand-in single point with band energies (9 atoms, 4×4×4 k-mesh, bands at 1 k-point): 23 s on 16 vCPUs (Intel Xeon).", "Our DFT code, r²SCAN single point (9 atoms, 81 k-points): 8 s on 4 vCPUs (AMD EPYC).", "Our DFT code, HSE06 single point with band energies (9 atoms, 4×4×4 k-mesh, bands at 1 k-point): 14 s on 16 vCPUs (Intel Xeon).", "Our DFT code, r²SCAN single point with band energies (9 atoms, 6×6×6 k-mesh, bands at 4 k-points): 16 s on 4 vCPUs (Intel Xeon Platinum 8259CL).", "Our DFT code, r²SCAN DFPT Γ-point phonons, permittivity and Born charges with their ground state (9 atoms, 81 k-points, further k-points of its own for the field's response): 53 s on 4 vCPUs (Intel Xeon 6975P-C).", "pydefect, finite-size charge corrections, 28 runs: 1 to 4 s each on 4 vCPUs, summing to 68 s.", "Its runs, timed or not, include those on the perfect crystal, and the semilocal search for the defect's structures."]}}